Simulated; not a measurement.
{"material": "amorphous SiO₂/largely crystalline HfO₂ with an oxide layer of 75% P and 25% Dy", "family": "dipole layers between amorphous silica and largely crystalline hafnia", "design": {"dopant": "Dy", "codopant": "P", "share": 75}, "added_cations_1e14_per_cm2": {"Dy": 1.81, "P": 5.44}, "method": "Learned potentials made this structure. NEP89 quenched the two films, and PET-MAD relaxed them, and then, with every mass set to 25 u, melted the middle of the stack at 5000 K, held it at 3200 K for 4.5 ps, cooled it to 1400 K in 9 ps and then to 100 K, and relaxed it. r²SCAN in our DFT code at 500 eV (PAW, Γ point, dipole correction) then relaxed it for up to 12 steps, towards 0.12 eV/Å. Atoms tagged 0 stayed where the potentials put them, and those tagged 2 moved as one body. The undoped stacks' and crystalline oxides' values were calculated beforehand in our DFT code, with the same PAW files. A threshold shift is the vacuum step of a blank, which is the same stack with a layer of HfO₂, less this stack's. The learned potential is poor for open 4f shells, so it melted Y in place of Dy, and only the DFT relaxation tells the two apart. There Dy is trivalent, with its 4f electrons held in the core, so their levels are left out of the gap. In trials with P alone, no chain of bonds joined the silica to the hafnia in 3 of 16 cells. The shift of such a cell is that of two separate faces with the oxide between them, and not of a bonded gate stack.", "check_against_measurements": "This method missed its check: for six elements, differences between mean shifts were 0.32 V off, where 0.25 was allowed and predicting no change gives 0.44. That supports a large change's direction, and not its size. The other quantities are unchecked. Measured with Dy alone, in other stacks: about −0.25 V from a 1 nm cap, of which an unknown share reached the interface (Van Elshocht et al., Journal of Vacuum Science and Technology B 27, 209, 2009). No measured shift was compared for P.", "limits": "There is no silicon channel, gate metal or fixed charge, and the layer was put at the interface by hand. The potentials have no explicit long-range electrostatics. PET-MAD's energies favour large dipoles more than r²SCAN's do, so it probably exaggerates differences between layers. The slab's free faces can set its gap. The melt's height is fixed by an assumed volume for each oxide, which the added thickness mostly repeats.", "note": "This is one small glass. Its step scatters from glass to glass by 0.6 to 1.2 V, depending on the layer, so only the mean of many is a prediction. A state's shares are as our DFT code divides it among the atoms, and another division would give other shares.", "caution": "Some of these results are doubtful; see the notes after them.", "zero_of_the_shifts": "The blank only adds HfO₂ to HfO₂, which should shift nothing, yet its vacuum step lies 0.26 ± 0.05 V from that of the stack with no layer, for an unknown cause. So the zero of these shifts is unsure by about that much, and those from the blank were mostly more negative than the measured ones.", "threshold_shift_of_all_cells_V": {"mean": -0.463, "standard_error": 0.103, "cells": 126, "mean_from_the_stack_with_no_layer": -0.189}, "r2SCAN": {"vacuum_step_hafnia_less_silica_eV": -1.838, "slab_gap_eV": 4.081, "highest_filled_state_shares": {"O": 0.94, "Si": 0.01, "Hf": 0.03, "P": 0.01, "Dy": 0.01}, "lowest_empty_state_shares": {"O": 0.4, "Si": 0.0, "Hf": 0.6, "P": 0.0, "Dy": 0.0}, "threshold_shift_V": 0.887, "largest_force_left_eV_per_angstrom": 0.091, "dopants": {"Dy": {"effective_coordination_number": 5.66, "oxygen_bond_angstrom": 2.246, "share_of_its_oxygens_on_Si": 0.0, "share_of_its_oxygens_on_Hf": 0.69}, "P": {"effective_coordination_number": 3.9, "oxygen_bond_angstrom": 1.537, "share_of_its_oxygens_on_Si": 0.04, "share_of_its_oxygens_on_Hf": 0.74}}, "Si_O_Si_bridges": 47, "oxygens_on_one_Si": 2, "O_O_bonds": 0}, "structure_from_the_learned_potentials": {"cell_angstrom": [10.5, 10.5, 30.0], "elements": "O O O O Si O O Si O O O Si O O Si O O Si O O O O O O O O O O Si O Si O Si O O Si O Si O O O O Si O Si O O Si O O Si Si Si O O Si O O O O O Si Si O Si Si O Si Si Si O O O O O O O O O O Hf Hf Hf Hf Hf O Hf O O Hf Hf O O O O O O O O Hf O O O Hf Hf O Hf O O Hf Hf O Hf O O Hf O O O O O O Hf O O Hf Hf Hf O O Hf Hf Hf O Hf O O O O O O O O O O O O O O O O O O P P Dy P P O O O O Dy O P O O O O P", "tags": "01000010101100001000110010110110011101110110101010101000111111100011011021212121222121112212122222112212122111122221211112211211211122221111122111111111111111111111111111", "positions_angstrom": [[1.927, 1.31, 7.617], [9.947, 9.316, 14.348], [3.949, 4.829, 5.846], [0.362, 1.265, 5.496], [1.901, 1.433, 5.984], [4.692, 8.739, 5.362], [6.609, 6.235, 12.373], [2.369, 4.428, 5.976], [1.331, 1.44, 11.998], [0.579, 6.617, 7.419], [0.553, 6.576, 11.732], [5.121, 5.66, 12.809], [9.398, 4.539, 7.197], [5.057, 4.369, 8.046], [8.849, 8.543, 6.041], [2.846, 0.21, 5.469], [0.811, 9.22, 11.958], [0.757, 1.27, 8.733], [10.086, 7.746, 5.32], [2.122, 8.178, 5.84], [9.418, 0.554, 11.672], [8.803, 5.167, 11.495], [7.41, 8.107, 5.408], [7.438, 3.297, 8.422], [5.399, 2.791, 10.099], [5.612, 6.641, 6.655], [4.861, 7.912, 9.523], [2.462, 7.919, 10.446], [5.364, 5.053, 6.615], [0.57, 3.977, 11.842], [4.479, 2.913, 11.432], [6.166, 9.104, 7.48], [8.04, 3.655, 6.945], [2.968, 3.325, 11.048], [0.063, 5.175, 9.522], [8.879, 8.213, 9.24], [9.86, 1.13, 7.929], [0.49, 0.195, 11.403], [4.434, 1.354, 11.907], [0.838, 2.592, 9.66], [2.357, 2.89, 5.422], [8.272, 9.589, 9.866], [7.476, 5.955, 11.027], [6.804, 4.389, 6.134], [1.451, 2.83, 11.154], [1.598, 4.3, 7.431], [4.483, 9.199, 11.749], [5.981, 8.136, 6.172], [6.723, 0.264, 11.624], [1.528, 5.65, 5.221], [5.165, 0.082, 11.212], [9.491, 1.085, 6.341], [6.114, 3.868, 9.163], [8.904, 10.156, 5.89], [3.611, 9.394, 7.668], [0.962, 7.053, 5.902], [5.032, 4.053, 12.434], [10.408, 8.062, 9.726], [7.967, 7.109, 9.994], [0.864, 0.079, 9.81], [6.503, 5.094, 10.093], [8.148, 10.086, 11.402], [4.005, 7.859, 10.923], [8.875, 8.168, 7.615], [4.966, 9.235, 8.558], [0.256, 5.11, 7.935], [1.111, 4.389, 16.555], [10.366, 5.237, 11.137], [3.306, 9.262, 6.068], [0.943, 7.94, 10.961], [5.096, 10.496, 9.573], [8.444, 2.309, 6.121], [2.567, 6.593, 24.717], [8.452, 8.057, 19.518], [2.563, 1.344, 24.72], [5.421, 1.816, 18.61], [6.065, 9.033, 24.776], [9.945, 4.033, 18.584], [4.312, 1.383, 22.766], [5.717, 7.697, 20.503], [9.566, 5.222, 23.246], [4.315, 2.636, 24.35], [0.816, 7.885, 24.347], [0.911, 1.31, 20.661], [7.814, 7.886, 24.347], [8.818, 9.75, 17.135], [0.642, 4.572, 20.371], [7.671, 3.212, 19.119], [7.814, 1.386, 22.765], [0.816, 2.635, 24.348], [8.121, 1.892, 20.715], [2.566, 9.033, 24.779], [9.615, 0.138, 21.08], [0.817, 4.107, 22.959], [0.811, 1.384, 22.764], [2.566, 3.784, 24.777], [9.564, 6.59, 24.718], [7.812, 6.635, 22.763], [4.289, 3.679, 19.562], [9.662, 0.429, 15.529], [6.064, 6.592, 24.718], [9.566, 3.781, 24.771], [2.991, 7.649, 20.399], [2.568, 10.472, 23.251], [6.919, 0.573, 17.478], [6.065, 1.343, 24.72], [6.065, 5.222, 23.247], [8.195, 4.121, 16.773], [6.33, 2.671, 21.256], [7.693, 6.587, 20.625], [9.572, 9.678, 19.113], [7.815, 9.358, 22.96], [6.065, 10.472, 23.25], [9.566, 9.03, 24.771], [6.066, 3.784, 24.774], [4.373, 9.078, 20.694], [4.313, 6.633, 22.761], [0.759, 8.665, 18.719], [2.026, 6.694, 16.632], [2.752, 0.264, 21.062], [6.11, 5.332, 21.107], [4.315, 4.106, 22.96], [4.315, 7.884, 24.348], [7.802, 0.513, 19.265], [3.943, 9.407, 18.653], [7.816, 2.636, 24.348], [4.596, 5.969, 16.372], [2.438, 7.733, 18.419], [4.315, 9.356, 22.961], [2.498, 5.129, 21.137], [4.727, 1.916, 20.764], [4.265, 5.89, 20.394], [9.567, 10.471, 23.248], [0.819, 9.358, 22.961], [2.566, 5.221, 23.247], [7.815, 4.108, 22.959], [4.019, 6.239, 18.471], [4.706, 5.822, 14.357], [5.673, 0.108, 21.042], [0.891, 1.015, 15.927], [7.943, 5.642, 18.71], [9.566, 1.339, 24.72], [0.814, 6.632, 22.763], [1.679, 2.917, 19.838], [6.688, 2.169, 16.09], [8.932, 2.481, 14.831], [4.978, 4.037, 17.139], [8.251, 8.845, 12.508], [0.319, 0.81, 18.857], [8.036, 7.722, 14.783], [8.804, 1.734, 17.104], [9.881, 2.809, 20.949], [7.738, 10.251, 14.591], [8.112, 2.696, 16.071], [8.453, 4.248, 18.375], [1.088, 2.408, 17.497], [0.876, 5.764, 17.122], [8.443, 8.976, 14.072], [4.146, 6.527, 11.815], [6.292, 9.006, 17.765], [9.435, 5.507, 21.078], [4.063, 8.15, 16.624], [8.106, 7.455, 17.017], [3.218, 2.346, 17.639], [4.467, 3.018, 18.133], [1.195, 5.848, 18.72], [6.34, 6.446, 16.615], [4.981, 0.092, 16.61], [10.022, 6.368, 16.862], [4.825, 9.272, 17.322]]}, "structure_after_r2SCAN": {"cell_angstrom": [10.5, 10.5, 30.0], "elements": "O O O O Si O O Si O O O Si O O Si O O Si O O O O O O O O O O Si O Si O Si O O Si O Si O O O O Si O Si O O Si O O Si Si Si O O Si O O O O O Si Si O Si Si O Si Si Si O O O O O O O O O O Hf Hf Hf Hf Hf O Hf O O Hf Hf O O O O O O O O Hf O O O Hf Hf O Hf O O Hf Hf O Hf O O Hf O O O O O O Hf O O Hf Hf Hf O O Hf Hf Hf O Hf O O O O O O O O O O O O O O O O O O P P Dy P P O O O O Dy O P O O O O P", "tags": "01000010101100001000110010110110011101110110101010101000111111100011011021212121222121112212122222112212122111122221211112211211211122221111122111111111111111111111111111", "positions_angstrom": [[1.927, 1.31, 7.617], [10.204, 9.271, 14.075], [3.949, 4.829, 5.846], [0.362, 1.265, 5.496], [1.901, 1.433, 5.984], [4.692, 8.739, 5.362], [6.716, 6.219, 12.316], [2.369, 4.428, 5.976], [1.36, 1.406, 11.993], [0.579, 6.617, 7.419], [0.528, 6.576, 11.71], [5.243, 5.614, 12.722], [9.398, 4.539, 7.197], [5.057, 4.369, 8.046], [8.849, 8.543, 6.041], [2.846, 0.21, 5.469], [0.931, 9.203, 11.887], [0.757, 1.27, 8.733], [10.086, 7.746, 5.32], [2.122, 8.178, 5.84], [9.468, 0.515, 11.627], [8.84, 5.049, 11.456], [7.41, 8.107, 5.408], [7.438, 3.297, 8.422], [5.412, 2.745, 10.061], [5.612, 6.641, 6.655], [4.908, 7.898, 9.504], [2.512, 7.813, 10.41], [5.364, 5.053, 6.615], [0.645, 3.973, 11.866], [4.505, 2.871, 11.395], [6.166, 9.104, 7.48], [8.04, 3.655, 6.945], [2.996, 3.281, 11.01], [0.112, 5.159, 9.524], [8.922, 8.189, 9.23], [9.86, 1.13, 7.929], [0.542, 0.163, 11.353], [4.448, 1.328, 11.905], [0.816, 2.574, 9.684], [2.357, 2.89, 5.422], [8.26, 9.523, 9.886], [7.551, 5.885, 10.973], [6.804, 4.389, 6.134], [1.478, 2.805, 11.157], [1.598, 4.3, 7.431], [4.505, 9.166, 11.729], [5.981, 8.136, 6.172], [6.739, 0.281, 11.601], [1.528, 5.65, 5.221], [5.178, 0.061, 11.206], [9.491, 1.085, 6.341], [6.112, 3.849, 9.148], [8.904, 10.156, 5.89], [3.611, 9.394, 7.668], [0.962, 7.053, 5.902], [5.1, 4.014, 12.365], [10.461, 8.081, 9.687], [8.074, 7.028, 9.96], [0.913, 0.058, 9.771], [6.512, 5.074, 10.074], [8.159, 10.092, 11.391], [4.054, 7.818, 10.897], [8.875, 8.168, 7.615], [4.966, 9.235, 8.558], [0.256, 5.11, 7.935], [1.849, 4.294, 16.342], [10.406, 5.197, 11.134], [3.306, 9.262, 6.068], [0.994, 7.904, 10.915], [5.09, 10.494, 9.572], [8.444, 2.309, 6.121], [3.27, 6.454, 24.457], [9.131, 7.896, 19.248], [3.266, 1.205, 24.46], [6.126, 1.647, 18.328], [6.768, 8.894, 24.516], [10.652, 3.88, 18.326], [5.015, 1.244, 22.506], [6.425, 7.535, 20.237], [10.269, 5.083, 22.985], [5.019, 2.498, 24.09], [1.52, 7.746, 24.087], [1.598, 1.175, 20.39], [8.517, 7.747, 24.087], [9.584, 9.57, 16.899], [1.329, 4.434, 20.114], [8.378, 3.038, 18.826], [8.518, 1.247, 22.505], [1.519, 2.496, 24.088], [8.804, 1.709, 20.412], [3.269, 8.895, 24.519], [10.289, -0.003, 20.82], [1.52, 3.968, 22.699], [1.514, 1.246, 22.504], [3.269, 3.646, 24.517], [10.267, 6.451, 24.458], [8.516, 6.497, 22.503], [4.964, 3.48, 19.321], [10.379, 0.316, 15.317], [6.767, 6.453, 24.457], [10.269, 3.642, 24.511], [3.697, 7.518, 20.185], [3.271, 10.333, 22.99], [7.623, 0.373, 17.059], [6.768, 1.204, 24.46], [6.768, 5.083, 22.986], [8.941, 3.989, 16.502], [7.033, 2.512, 20.98], [8.392, 6.423, 20.376], [10.234, 9.544, 18.864], [8.518, 9.22, 22.7], [6.768, 10.333, 22.99], [10.269, 8.891, 24.511], [6.769, 3.645, 24.514], [5.1, 8.924, 20.452], [5.016, 6.494, 22.5], [1.46, 8.569, 18.539], [2.657, 6.634, 16.427], [3.458, 0.148, 20.811], [6.815, 5.179, 20.85], [5.018, 3.968, 22.7], [5.018, 7.745, 24.087], [8.484, 0.36, 18.919], [4.644, 9.291, 18.438], [8.519, 2.498, 24.088], [5.196, 5.805, 16.254], [3.11, 7.638, 18.209], [5.018, 9.218, 22.701], [3.192, 4.984, 20.886], [5.434, 1.748, 20.502], [4.95, 5.744, 20.174], [10.27, 10.333, 22.988], [1.522, 9.219, 22.701], [3.269, 5.083, 22.987], [8.518, 3.969, 22.698], [4.624, 6.066, 18.276], [4.954, 5.756, 14.282], [6.408, -0.054, 20.802], [1.61, 0.812, 15.717], [8.654, 5.47, 18.472], [10.269, 1.201, 24.46], [1.518, 6.494, 22.503], [2.357, 2.784, 19.57], [7.359, 2.125, 15.816], [9.623, 2.356, 14.544], [5.58, 3.845, 16.893], [8.219, 8.936, 12.58], [0.977, 0.694, 18.597], [8.378, 7.67, 14.724], [9.477, 1.587, 16.796], [10.556, 2.655, 20.682], [8.09, 10.202, 14.85], [8.793, 2.582, 15.775], [9.162, 4.083, 18.104], [1.785, 2.288, 17.257], [1.542, 5.662, 16.894], [8.677, 8.976, 14.079], [4.232, 6.49, 11.784], [6.96, 8.861, 17.486], [10.136, 5.368, 20.831], [4.712, 8.002, 16.441], [8.731, 7.268, 16.878], [3.889, 2.109, 17.431], [5.135, 2.81, 17.893], [1.839, 5.744, 18.495], [6.961, 6.22, 16.474], [5.606, -0.06, 16.345], [10.673, 6.218, 16.609], [5.483, 9.14, 17.085]]}, "notes_on_the_results": {"known_limit": "Where our DFT code holds a lanthanide's 4f shell in the core, it uses pslibrary's PAW files with an added f projector. That projector was set by agreement with VASP, so a repeat in VASP isn't wholly independent. "}, "run_times": ["melt and quench of 2 cells with the learned potential PET-MAD, 64 runs (170 atoms): 3,767 to 6,128 s each on 4 vCPUs (AMD EPYC).", "r²SCAN relaxation in our DFT code, 128 runs (170 atoms): 126 to 942 s each on 16 vCPUs (AMD EPYC, Intel Xeon).", "HSE06 single point in our DFT code, 4 runs (170 atoms): 458 to 932 s each on 16 vCPUs (AMD EPYC, Intel Xeon)."]}